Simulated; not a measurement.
{"formula": "Tl(NH3)2F", "space_group": "C2/c", "property": "spin–orbit splittings at the band edges", "method": {"name": "r²SCAN with spin–orbit coupling", "program": "dft", "known_error": "In our tests on 11 semiconductors with no atom heavier than tellurium, r²SCAN's split-off energies were typically 5% under the measured ones (in Carrier and Wei, arXiv:cond-mat/0403409), while its gaps are usually too narrow, and its spin splittings have had only one test against measurement (Sakano et al., arXiv:1205.3005)."}, "notes": ["The bands, and so the gap, were made self-consistent with spin–orbit coupling, with no atom moved.", "The crystal has an inversion, which with time reversal keeps every level twofold, so no band's spins are split.", "Coordinates of k are in the reciprocal axes of the conventional cell.", "The remaining notes are on the crystal's structure and ground state.", "Without spin–orbit coupling, the gap in r²SCAN+rVV10 of a halide of Tl or Pb is typically about 10% too narrow.", "With spin–orbit coupling a gap in r²SCAN+rVV10 is usually too narrow, so it needn't be nearer the real one than the gap without."], "values": {"r²SCAN_gap_without_the_coupling_eV": 3.58, "r²SCAN_gap_with_the_coupling_eV": 3.45, "valence_top_at": "near k = (0.13, 1, −0.2)", "conduction_bottom_at": "zone-boundary point k = (0, 1, 0)", "valence_spin_splitting_meV": 0, "valence_spin_splitting_coefficient_α_eV_Å": 0, "conduction_spin_splitting_meV": 0, "conduction_spin_splitting_coefficient_α_eV_Å": 0}, "structure": {"cell": {"a": 8.597, "b": 9.502, "c": 5.174, "beta": 100.18}, "sites": [["Tl", "4e", 0, 0.1583, 0.25], ["N", "8f", 0.1856, 0.3666, 0.1913], ["H", "8f", 0.1327, 0.3607, 0.9986], ["H", "8f", 0.1749, 0.4652, 0.2605], ["H", "8f", 0.1973, 0.1595, 0.7895], ["F", "4e", 0, 0.7514, 0.25]], "relaxed_in": "r²SCAN+rVV10", "starting_structure": "a calculated one from the Alexandria database"}, "ground_state": {"method": "r²SCAN+rVV10", "program": "dft", "energy_above_hull_meV_per_atom": 33, "magnetic_order": "none"}, "notes_on_the_results": {"notes": ["Without the coupling, neither edge is a threefold level that lies clear of the other bands, so no split-off energy is given."]}, "run_times": {"this_property": ["r²SCAN single point (20 atoms, 48 k-points): 7 s on 4 vCPUs (Intel Xeon).", "r²SCAN single point (20 atoms, 200 k-points): 5 s on 16 vCPUs (Intel Xeon).", "r²SCAN single point with band energies (20 atoms, 48 k-points, bands at 91 k-points): 4 s on 16 vCPUs (Intel Xeon).", "r²SCAN single point with band energies (20 atoms, 48 k-points, bands at 6 k-points): 7 s on 4 vCPUs (Intel Xeon).", "r²SCAN+SOC single point with band energies (20 atoms, 48 k-points, with a search for the band edges over many further k-points): 10 s on 16 vCPUs (Intel Xeon).", "Together these used 6.0 vCPU-minutes."]}}